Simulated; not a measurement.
{"formula": "Na4PbSi2Te6", "space_group": "C2", "property": "refractive index and optical absorption", "method": {"name": "r²SCAN with spin–orbit coupling, by independent particles, with the shift that would give HSE06's gap without the coupling, and without excitons, local fields or phonons", "program": "dft", "known_error": "In our tests it missed 15 measured gaps of compounds of Tl, Pb or Bi by 0.4 eV on average, mostly too low, and eight refractive indices were 4% too high."}, "notes": ["Each transition is smeared by 0.1 eV, which limits how well an onset is placed.", "The remaining notes are on the crystal's structure and ground state.", "Without spin–orbit coupling, the gap in r²SCAN+rVV10 of a compound of Pb, Bi or Po can be far wider than the real one, as it is in PbTe and Bi₂Te₃.", "With spin–orbit coupling a gap in r²SCAN+rVV10 is usually too narrow, so it needn't be nearer the real one than the gap without."], "values": {"refractive_index_at_long_wavelengths": 2.76, "electronic_permittivity": 7.61, "refractive_index_at_589_nm": 3.34, "refractive_index_at_589_nm_by_polarisation": {"perpendicular to the ab plane": 3.07, "along b": 3.47, "along a": 3.47}, "birefringence_at_long_wavelengths": 0.238, "birefringence_at_589_nm": 0.403, "abbe_number": null, "onset_of_direct_absorption_at_1_per_μm_eV": 2.16, "onset_above_band_gap_eV": 0.34, "onset_of_direct_absorption_at_10_per_μm_eV": 2.42, "direct_absorption_at_589_nm_per_μm": 0, "efficiency_of_an_ideal_solar_cell_0.5_μm_thick_by_direct_absorption_percent": 15.4}, "structure": {"cell": {"a": 7.589, "b": 13.13, "c": 8.365, "beta": 107.63}, "sites": [["Na", "2a", 0, 0, 0], ["Na", "2a", 0, 0.3248, 0], ["Na", "2a", 0, 0.6605, 0], ["Na", "2b", 0, 0.4945, 0.5], ["Pb", "2b", 0, 0.1623, 0.5], ["Si", "4c", 0.0482, 0.8285, 0.6473], ["Te", "4c", 0.2344, 0.8297, 0.2562], ["Te", "4c", 0.2359, 0.6696, 0.7431], ["Te", "4c", 0.2411, 0.9852, 0.746]], "relaxed_in": "r²SCAN+rVV10", "starting_structure": "a guess, made by putting other elements into another crystal's structure, and relaxing or resizing it with learned potentials"}, "ground_state": {"method": "r²SCAN+rVV10", "program": "dft", "energy_above_hull_meV_per_atom": 0, "magnetic_order": "none"}, "notes_on_the_results": {"notes": ["Every transition is moved up by 0.26 eV, which without the coupling would make the least direct gap 2.38 eV, as in HSE06. The coupling narrows r²SCAN's least direct gap by 0.23 eV, to 1.89 eV, which the shift makes 2.16 eV. It narrows r²SCAN's band gap by 0.26 eV, and the same change turns the 2.08 eV in HSE06 into 1.82 eV.", "The polarisations' onsets lie close together: their spread, from where one reaches 1 per μm to where all do, is 0.02 eV.", "Up to 9 eV, the mean ε₂, smoothed by 0.1 eV, has a peak of 10 at 4.3 eV.", "The mean index rises by 0.6066 from 656 to 486 nm, for an Abbe number of 3.9, which doesn't count, since the crystal absorbs at or near those wavelengths.", "Sunlight (AM1.5G) offers 19.0 mA/cm² above the band gap of 1.82 eV, of which a film 500 nm thick on a mirror, with no reflection at its front, absorbs 11.0 by direct transitions. With only the radiative loss of a perfect absorber with that gap, a film's efficiency would be 15.4%. With so indirect a gap a real film also absorbs with a phonon's help, as silicon does, and could be far more efficient.", "Without the coupling, by the same functional and shift, absorption would reach 1 per μm at 2.45 eV, which is 0.37 eV above its band gap of 2.08 eV; the spread between polarisations would be 0.18 eV; the index at 589 nm would be 3.07; a film's efficiency would be 11.3%."]}, "run_times": {"this_property": ["r²SCAN single point, 2 runs (13 atoms): 11 s (3×3×3 k-mesh) and 42 s (100 k-points) on 4 vCPUs (Intel Xeon).", "r²SCAN single point with band energies, 2 runs (13 atoms, 3×3×3 k-mesh): 7 s (bands at 42 k-points) and 19 s (bands at 74 k-points) on 16 vCPUs.", "r²SCAN single point with band energies (13 atoms, 3×3×3 k-mesh, bands at 30 k-points): 42 s on 4 vCPUs (Intel Xeon).", "HSE06 single point with band energies (13 atoms, 3×3×3 k-mesh, bands at 9 k-points): 49 s on 16 vCPUs (Intel Xeon).", "r²SCAN+SOC single point with band energies (13 atoms, 3×3×3 k-mesh, with a search for the band edges over many further k-points): 19 s on 16 vCPUs (Intel Xeon).", "r²SCAN+SOC single point with independent-particle optics (13 atoms, 84 k-points, 672-point k-mesh for the optics, 294 bands): 9.2 min on 16 vCPUs (AMD EPYC).", "r²SCAN single point with independent-particle optics (13 atoms, 84 k-points, 672-point k-mesh for the optics, 147 bands): 2.5 min on 16 vCPUs (Intel Xeon).", "r²SCAN single point with independent-particle optics (13 atoms, 45 k-points, 147 bands, k·p interpolation between the k-points): 3.1 min on 4 vCPUs (Intel Xeon).", "Together these used 3.9 vCPU-hours."]}}